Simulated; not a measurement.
{"formula": "Ge0.75Sn0.25Se", "space_group": "Pnma", "property": "random alloy", "of": {"alloy": "Ge1-xSnxSe", "x": 0.25}, "method": {"name": "r²SCAN+rVV10 on a special quasirandom cell of 96 atoms, at 0 K and without the entropy of mixing; the gap is HSE06's without spin–orbit coupling, self-consistent on one k-point, plus what a dense mesh adds in the end members, and with degenerate band edges averaged", "program": "The DFT code, and icet 4.0 for the arrangement", "known_error": "In our tests on 150 semiconductors to which it gave 1 to 4 eV, HSE06 missed the measured gap by 0.3 eV on average, and was up to about 1 eV too narrow in ionic ones; in 15 alloys, mostly of tetrahedral semiconductors, its bowing was 0.2 eV off on average."}, "notes": ["A point with no name holds a band edge of an end member, and in the alloy may lie on a valley's slope.", "The gap with spin–orbit coupling is HSE06's, less the 0.03 eV that the coupling takes from the end members' gaps in r²SCAN+rVV10, in proportion.", "The distances are means over each shared site's 3 nearest atoms.", "The formation energy is relative to diamond Ge, grey Sn and trigonal Se.", "Our list of phases has no other structure of this formula, so none was compared.", "Coordinates of k are in the reciprocal axes of the conventional cell."], "values": {"band_gap_eV": 1.35, "band_gap_with_spin_orbit_eV": 1.32, "gap_type": "indirect", "valence_top_at": "near k = (0, 0, 0.33)", "conduction_bottom_at": "Γ", "least_direct_gap_eV": 1.44, "gaps_to_the_conduction_edge_at_other_points_eV": {"near k = (0, 0.32, 0)": 1.36, "near k = (0, 0, 0.16)": 1.46, "near k = (0, 0.43, 0.1)": 1.47, "near k = (0, 0.31, 0.23)": 1.48, "near k = (0, 0.22, 0)": 1.69}, "bowing_at_this_x_eV": 0.17, "end_members_gaps_in_this_structure_eV": {"GeSe": 1.36, "SnSe": 1.04}, "mixing_energy_meV_per_atom": 4.7, "interaction_parameter_eV_per_shared_site": 0.05, "formation_energy_eV_per_atom": -0.275, "density_g_per_cm3": 5.5, "volume_Å3_per_atom": 24.61, "volume_above_vegards_law_percent": 0.4, "mean_nearest_neighbour_distances_Å": {"Ge–Se": 2.56, "Sn–Se": 2.76}}, "structure": {"cell": {"a": 11.126, "b": 3.876, "c": 4.566}, "sites": [[{"Ge": 0.75, "Sn": 0.25}, "4c", 0.1227, 0.25, 0.1196], ["Se", "4c", 0.352, 0.25, 0.9982]], "relaxed_in": "r²SCAN+rVV10", "starting_structure": "one between the relaxed GeSe and SnSe, both begun in the structure of GeSe, which is a measured one from the Crystallography Open Database"}, "ground_state": {"method": "r²SCAN+rVV10", "program": "dft", "energy_above_hull_meV_per_atom": 26}, "notes_on_the_results": {"notes": ["The bowing is of the gap from near k = (0, 0, 0.33) to Γ, which is 1.42 eV in GeSe and 1.26 in SnSe.", "Among measured and predicted phases the hull is of GeSe (R-3m) and SnSe (Pnma), and lies 21 meV per atom below the end members in this structure, from which the mixing energy is taken.", "The structure is the supercell's average, in GeSe's symmetry, and the atoms lie up to 0.24 Å from its sites. A learned potential took the relaxation's first steps, and DFT finished it.", "The GeSe on the hull lies 29 meV per atom below a measured form, which is in space group Pnma (COD 1528768)."]}, "run_times": {"this_property": ["r²SCAN+rVV10 single point, 4 runs (8 atoms): from 18 s (96 k-points) to 40 s (36 k-points, spin-polarised) on 4 vCPUs, summing to 1.7 min.", "r²SCAN+rVV10 relaxation, 2 runs (8 atoms): 1.9 min (80 k-points, 9 steps) and 2.0 min (50 k-points, 11 steps) on 4 vCPUs.", "r²SCAN+rVV10 relaxation, 3 runs: from 31 s (8 atoms, 210 k-points, 9 steps) to 21 min (96 atoms, 2×2×2 k-mesh, 7 steps) on 16 vCPUs (AMD EPYC), summing to 22 min.", "r²SCAN+rVV10 single point with band energies, 7 runs (8 atoms): from 8 s (60 k-points, bands at 11 k-points) to 46 s (60 k-points, bands at 84 k-points) on 4 vCPUs, summing to 2.0 min.", "r²SCAN+rVV10 single point with band energies, 2 runs: 4 s (8 atoms, 48 k-points, bands at 84 k-points) and 12 min (96 atoms, 1 k-point, bands at 9 k-points) on 16 vCPUs (AMD EPYC).", "The learned potential PET-MAD, first guess at the structure, which DFT may not use (8 atoms): 10 s on 4 vCPUs (Intel Xeon).", "The learned potential PET-MAD, relaxations of the shaken end members, with the choice of their supercell (96 atoms): 34 s on 4 vCPUs (Intel Xeon).", "HSE06 single point with band energies, 4 runs (8 atoms, bands at 7 k-points): from 1.8 min (72 k-points) to 3.6 min (108 k-points) on 16 vCPUs, summing to 11 min.", "icet and the learned potential PET-MAD, search for a special quasirandom structure, and its relaxation to start DFT from (96 atoms): 62 s on 4 vCPUs (Intel Xeon).", "r²SCAN+rVV10+SOC single point with band energies, 2 runs (8 atoms, 12 k-points, bands at 7 k-points): 60 to 72 s each on 4 vCPUs (Intel Xeon).", "HSE06 single point with unfolded bands (96 atoms, 1 k-point, bands at 7 k-points): 2.4 h on 32 vCPUs (Intel Xeon).", "Together these used 89 vCPU-hours.", "Its runs, timed or not, include those on its pure end members."]}}